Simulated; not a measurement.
{"formula": "CdCo2Br6", "space_group": "C2/m", "property": "effective masses", "method": {"name": "r²SCAN+U+rVV10 without spin–orbit coupling or phonons, as the bare bands' conductivity masses, averaged over each edge's carriers at 300 K", "program": "The DFT code and BoltzTraP2 26.3.1"}, "notes": ["The layers lie in the ab plane.", "A carrier's mass is the harmonic mean over directions.", "The distance to the next band is the least at one k-point, among the states within 0.1 eV of the edge.", "The masses are averaged over magnetic domains.", "The moments are held in their order, which a real crystal may have lost at 300 K. Another order, even of nearly the same energy, can halve or double a heavy mass.", "These masses can depend strongly on the U, and with the same U two codes differed by a quarter in one of our tests. Real carriers in such a crystal may hop as small polarons, which are left out.", "The remaining notes are on the crystal's structure and ground state.", "In our tests on five chlorides and bromides, the gap in r²SCAN with a U was up to 1.5 eV too narrow.", "r²SCAN+U+rVV10 can choose the wrong magnetic order, or give one to a crystal that really has none."], "caution": "Some of these results are doubtful; see the notes after them.", "values": {"electron_mass_mₑ": 7.3, "electron_masses_by_direction_mₑ": {"along b": 5.5, "along [101]": 6.9, "at 13° from [10−1]": 12}, "electron_mass_within_layers_mₑ": 6.7, "electron_density_of_states_mass_mₑ": 6.7, "effective_density_of_conduction_states_at_300_K_per_cm3": 4.3e+20, "distance_to_the_next_conduction_band_of_its_spin_eV": 0.02, "hole_mass_mₑ": 2.7, "hole_masses_by_direction_mₑ": {"along b": 0.98, "at 2° from a": 15, "at 2° from the normal to the ab plane": 39}, "hole_mass_within_layers_mₑ": 1.8, "hole_density_of_states_mass_mₑ": 5.0, "effective_density_of_valence_states_at_300_K_per_cm3": 2.8e+20, "distance_to_the_next_valence_band_of_its_spin_eV": 0.02}, "structure": {"cell": {"a": 12.869, "b": 3.963, "c": 10.445, "beta": 96.79}, "sites": [["Cd", "2a", 0, 0, 0], ["Co", "4i", 0.288, 0, 0.2739], ["Br", "4i", 0.1006, 0, 0.2416], ["Br", "4i", 0.1509, 0, 0.6046], ["Br", "4i", 0.3628, 0, 0.0681]], "relaxed_in": "r²SCAN+U+rVV10 (U = 2.3 eV on Co)", "starting_structure": "a calculated one from the Alexandria database"}, "ground_state": {"method": "r²SCAN+U+rVV10", "program": "dft", "energy_above_hull_meV_per_atom": 74, "magnetic_order": "antiferromagnetic"}, "notes_on_the_results": {"notes": ["The magnetic cell is twice as large as the crystal's primitive cell. That folds the bands, so the next band can be the same one, brought from another wavevector."], "on_the_method": {"known_error": "We have no test on magnets or on bands as narrow as its electrons', whose masses depend strongly on the functional and the U, and whose real carriers often hop as small polarons."}}, "run_times": {"this_property": ["r²SCAN+U+rVV10 single point with band energies, 6 runs (18 atoms, 96 k-points, spin-polarised): from 22 s (bands at 1 k-point) to 4.3 min (bands at 271 k-points) on 16 vCPUs, summing to 12 min.", "BoltzTraP2, band interpolation and Boltzmann transport (18 atoms, 26 bands, 578 irreducible k-points): 11 s on 4 vCPUs (AMD EPYC).", "Together these used 3.2 vCPU-hours."]}}